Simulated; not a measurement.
{"material": "W5Si3", "structure_type": "W5Si3 type", "space_group": "I4/mcm (140)", "method": "Plane-wave PAW DFT, on a perfect, fully ordered crystal. r²SCAN, PBEsol and RPBE each relaxed it at 0 K within its space group, and searched its primitive cell for a lower electronic or magnetic state. Each keeps its own lattice. The main method is r²SCAN, whose lattice and moments any further method takes, with no such search. Spin–orbit coupling is left out unless it's named. Each film or square line is a flawless single crystal at 295 K, with the bulk's bands, and with walls that are assumed to scatter every electron diffusely. Grain boundaries, liners, surface states and confinement are left out, so the narrowest widths only show that model's limit. It's solved in the relaxation-time approximation, in which each state takes the transport time of the nearest patch of the Fermi surface in the bulk's full Boltzmann solution for scattering by phonons. A mean is over 192 evenly spread orientations, as for long grains in series.", "lab_check": "This model passed its lab check on elemental metals' films. With diffuse faces the main method differed from 16 measured rises in resistivity of thin single-crystal films, of 6 elemental metals and nearly all from one laboratory, by 39% on average (12 too low), where our limit for passing is 50%, and gave about half of the one magnet's. It differed from 12 less certain values by a factor of 1.5 on average. An earlier study of this model missed a stricter limit on more films. Lines are unchecked. No compound has a firm check.", "conventional_cell_by_method": {"r²SCAN": {"a_A": 9.6183, "c_A": 4.9405}, "PBEsol": {"a_A": 9.5968, "c_A": 4.9295}, "RPBE": {"a_A": 9.7088, "c_A": 5.0018}}, "primitive_cell_in_r²SCAN": {"vectors_A": [[-4.8092, 4.8092, 2.4702], [4.8092, -4.8092, 2.4702], [4.8092, 4.8092, -2.4702]], "fractional_sites": [["Si", 0.75, 0.75, 0.0], ["Si", 0.25, 0.25, 0.0], ["Si", 0.3322, 0.8322, 0.1643], ["Si", 0.8322, 0.6678, 0.5], ["Si", 0.1678, 0.3322, 0.5], ["Si", 0.6678, 0.1678, 0.8357], ["W", 0.7236, 0.4245, 0.1481], ["W", 0.2764, 0.5755, 0.8519], ["W", 0.75, 0.25, 0.5], ["W", 0.25, 0.75, 0.5], ["W", 0.5755, 0.7236, 0.2991], ["W", 0.4245, 0.2764, 0.7009], ["W", 0.7764, 0.9245, 0.7009], ["W", 0.9245, 0.2236, 0.1481], ["W", 0.0755, 0.7764, 0.8519], ["W", 0.2236, 0.0755, 0.2991]]}, "largest_difference_from_a_fuller_solution_on_the_Cartesian_axes_at_5_to_20_nm_percent": {"r²SCAN": 0.5, "PBEsol": 0.5, "RPBE": 0.5, "r²SCAN with spin–orbit coupling": 0.4}, "widths_nm": [2, 3, 4, 5, 7, 10, 15, 20, 30, 50], "mean_resistivity_uohm_cm": {"r²SCAN": {"bulk": 47.9, "film": [86.8, 74.2, 67.6, 63.6, 58.9, 55.4, 52.7, 51.4, 50.2, 49.3], "line": [127.0, 100.0, 86.9, 78.8, 69.5, 62.7, 57.5, 54.9, 52.5, 50.6]}, "PBEsol": {"bulk": 49.7, "film": [87.4, 75.1, 68.7, 64.8, 60.3, 56.9, 54.3, 53.1, 51.9, 51.0], "line": [126.0, 100.0, 87.3, 79.4, 70.5, 63.9, 58.9, 56.5, 54.1, 52.3]}, "RPBE": {"bulk": 56.4, "film": [95.8, 82.9, 76.1, 72.0, 67.3, 63.8, 61.2, 59.9, 58.7, 57.7], "line": [136.0, 109.0, 95.4, 87.2, 77.9, 71.1, 65.9, 63.4, 61.0, 59.1]}, "r²SCAN with spin–orbit coupling": {"bulk": 62.6, "film": [105.0, 90.8, 83.6, 79.2, 74.2, 70.4, 67.6, 66.3, 65.0, 64.0], "line": [147.0, 119.0, 104.0, 95.4, 85.5, 78.2, 72.7, 70.0, 67.5, 65.5]}}, "least_and_most_of_the_orientations_tried_in_r²SCAN_uohm_cm": {"film": {"5 nm": [55.7, 70.9], "10 nm": [50.1, 61.6], "20 nm": [47.4, 57.6]}, "line": {"5 nm": [67.0, 85.7], "10 nm": [55.5, 68.8], "20 nm": [50.0, 61.2]}}, "by_top_face_in_r²SCAN_uohm_cm": {"(001), with the current along [100]": {"film": {"5 nm": 55.7, "10 nm": 50.1, "20 nm": 47.4}, "line": {"5 nm": 75.2, "10 nm": 59.2, "20 nm": 51.6}}, "(001), with the current at right angles to [100]": {"film": {"5 nm": 55.7, "10 nm": 50.1, "20 nm": 47.4}, "line": {"5 nm": 75.2, "10 nm": 59.2, "20 nm": 51.6}}, "(100), with the current along [001]": {"film": {"5 nm": 69.8, "10 nm": 61.6, "20 nm": 57.6}, "line": {"5 nm": 84.6, "10 nm": 68.8, "20 nm": 61.2}}, "(100), with the current at right angles to [001]": {"film": {"5 nm": 64.1, "10 nm": 53.9, "20 nm": 49.1}, "line": {"5 nm": 75.2, "10 nm": 59.2, "20 nm": 51.6}}, "(110), with the current along [001]": {"film": {"5 nm": 69.3, "10 nm": 61.4, "20 nm": 57.6}, "line": {"5 nm": 84.5, "10 nm": 68.7, "20 nm": 61.1}}, "(110), with the current at right angles to [001]": {"film": {"5 nm": 56.2, "10 nm": 50.3, "20 nm": 47.5}, "line": {"5 nm": 67.0, "10 nm": 55.5, "20 nm": 50.0}}, "(101), with the current along [11-1]": {"film": {"5 nm": 60.5, "10 nm": 52.9, "20 nm": 49.2}, "line": {"5 nm": 72.5, "10 nm": 58.7, "20 nm": 52.0}}, "(101), with the current at right angles to [11-1]": {"film": {"5 nm": 60.0, "10 nm": 52.5, "20 nm": 48.9}, "line": {"5 nm": 71.9, "10 nm": 58.3, "20 nm": 51.7}}, "(111), with the current along [10-1]": {"film": {"5 nm": 63.0, "10 nm": 54.5, "20 nm": 50.4}, "line": {"5 nm": 80.7, "10 nm": 62.9, "20 nm": 54.4}}, "(111), with the current at right angles to [10-1]": {"film": {"5 nm": 60.7, "10 nm": 53.1, "20 nm": 49.4}, "line": {"5 nm": 78.3, "10 nm": 61.4, "20 nm": 53.4}}}, "mean_resistivity_of_a_10_nm_line": {"range_across_methods_as_percent_of_their_mean": 23.0, "over_copper's_in_the_same_functional": {"r²SCAN": 7.71, "PBEsol": 7.96, "RPBE": 8.19, "r²SCAN with spin–orbit coupling": 9.63}}, "mean_resistivity_of_a_5_nm_line": {"range_across_methods_as_percent_of_their_mean": 20.0, "over_copper's_in_the_same_functional": {"r²SCAN": 5.43, "PBEsol": 5.53, "RPBE": 5.65, "r²SCAN with spin–orbit coupling": 6.58}}, "run_times": ["r²SCAN relaxation of the crystal, with a search for lower electronic states, in the DFT code (16 atoms): 45 s on one H200.", "PBEsol relaxation of the crystal, with a search for lower electronic states, in the DFT code (16 atoms): 437 s on 32 vCPUs (Intel Xeon).", "RPBE relaxation of the crystal, with a search for lower electronic states, in the DFT code (16 atoms): 428 s on 32 vCPUs (AMD EPYC).", "r²SCAN phonons and phonon-limited resistivity, in the DFT code (16 atoms): 5,117 s on 32 vCPUs (AMD EPYC).", "PBEsol phonons and phonon-limited resistivity, in the DFT code (16 atoms): 3,692 s on 32 vCPUs (Intel Xeon).", "RPBE phonons and phonon-limited resistivity, in the DFT code (16 atoms): 4,077 s on 32 vCPUs (AMD EPYC).", "phonons and phonon-limited resistivity in the DFT code, with no result as it passed its time limit: 18,004 s on 32 vCPUs (AMD EPYC).", "r²SCAN with spin–orbit coupling phonons and phonon-limited resistivity, in the DFT code (16 atoms): 1,123 s on one H200."]}